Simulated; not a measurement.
{"formula": "Sr2ZnTeS5", "space_group": "Cmc2_1", "property": "orbital make-up of the electronic states", "method": {"name": "r²SCAN, with Löwdin's projections of the states", "program": "our DFT code", "known_error": "In our tests on 61 crystals, our DFT code and VASP agreed within 0.05 eV on a centre and 1 point on a share nine times in ten, but another choice of orbitals often changes a share by 10 to 60% of itself, and typically moves a centre by 0.1 eV, or by 0.3 for an early metal's d and 0.7 for a metal's p."}, "notes": ["Our DFT code projects the states on free atoms' orbitals, made orthogonal by Löwdin's method, and our own script averages over energy, so counts and shares are approximate.", "A shell's centre is the mean energy of the middle 80% of its filled states, over all its element's atoms, and its marks are the means around their 10% and 90% points. Its count includes its share of the bonds, so a formally empty shell has one too.", "In our tests against measurement (in arXiv:1505.05245 and arXiv:2007.11150), r²SCAN put the d states of Zn and Cd 1.6 to 3.2 eV too high.", "Energies are from the valence-band top, and states are counted down to −17 eV. A shell may have gaps between its marks, so its centre is a mean and needn't be a level. Weight in a distant band can pull a mark far out, and the centre too.", "The shares of the highest filled and the lowest empty state are means over any states that are degenerate with them. Those within 0.3 eV can differ, since a flatter band nearby can outweigh that state.", "The rest of the states lies in shells that aren't named, such as most elements' outer s, or in no orbital, as between the atoms. Most metals' empty p shells aren't projected on, so their neighbours' counts and shares take in part of that weight.", "The empty d shell of Sr is projected on for the shares, and not for the counts.", "The d shell of Sr is wide enough to take in part of the neighbours' states, so its weight in the filled states can be too high.", "These states are calculated without spin–orbit coupling, which would split Te 5p."], "caution": "The crystal's structure or ground state is in some doubt; see the notes after the results.", "structure": {"cell": {"a": 3.979, "b": 17.471, "c": 12.392}, "sites": [["Sr", "4a", 0, 0.097, 0], ["Sr", "4a", 0, 0.1228, 0.3706], ["Zn", "4a", 0, 0.4418, 0.227], ["Te", "4a", 0, 0.2192, 0.6524], ["S", "4a", 0, 0.056, 0.6275], ["S", "4a", 0, 0.2717, 1.0027], ["S", "4a", 0, 0.3004, 0.2953], ["S", "4a", 0, 0.3601, 0.6782], ["S", "4a", 0, 0.499, 0.3913]], "relaxed_in": "r²SCAN", "starting_structure": "a calculated one from the Alexandria database"}, "values": {"filled_shells": {"Zn 3d": {"electrons_per_atom": 10.0, "centre_eV": -6.16, "lower_mark_eV": -6.4, "upper_mark_eV": -5.6}, "Te 5s": {"electrons_per_atom": 1.9, "centre_eV": -11.36, "lower_mark_eV": -14.8, "upper_mark_eV": -2.3}, "Te 5p": {"electrons_per_atom": 3.0, "centre_eV": null, "lower_mark_eV": null, "upper_mark_eV": -3.3}, "S 3p": {"electrons_per_atom": 5.1, "centre_eV": -2.25, "lower_mark_eV": -4.9, "upper_mark_eV": -0.8}}, "shares_within_0.3_eV_of_the_valence_band_top_percent": {"S 3p": 79, "Te 5s": 13, "Sr 4d": 2, "Te 5p": 2, "Zn 3d": 1, "the rest": 3}, "shares_within_0.3_eV_of_the_conduction_band_bottom_percent": {"Te 5p": 48, "S 3p": 33, "Sr 4d": 4, "the rest": 14}, "shares_of_the_highest_filled_state_percent": {"S 3p": 80, "Te 5s": 14, "Te 5p": 2, "Sr 4d": 1, "the rest": 2}, "shares_of_the_lowest_empty_state_percent": {"Te 5p": 51, "S 3p": 29, "Sr 4d": 5, "the rest": 15}}, "ground_state": {"method": "r²SCAN", "program": "our DFT code", "energy_above_hull_meV_per_atom": 52, "magnetic_order": "none"}, "notes_on_the_results": {"notes": ["Part of Te 5p lies far down, among the s bands, which pull its lower mark down to −12.3 eV, and can pull its centre too, which comes out at −5.47 eV, so neither is given as a value.", "The remaining notes are on the crystal's structure and ground state.", "Without spin–orbit coupling, a narrow gap in r²SCAN of a compound of Sb, Te, Hg or Tl can be too wide as well as too narrow."]}, "run_times": {"this_property": ["Our DFT code, r²SCAN single point with density of states, 2 runs (18 atoms, 192 k-points, 980-point k-mesh for the density of states): 1.9 min each on 16 vCPUs (AMD EPYC).", "Of these, the runs added for the analysis of the shells (methods run: r²SCAN) used 30 vCPU-minutes.", "Of these, the runs added for the analysis of the band edges (methods run: r²SCAN) used 30 vCPU-minutes.", "A calculation may also rest on runs that weren't added for it."]}}